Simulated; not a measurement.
{"formula": "Sr2PbCdCl8", "space_group": "P2/m", "property": "relaxed structure and formation energy", "method": {"name": "r²SCAN+rVV10", "program": "dft"}, "notes": ["A learned potential took the relaxation's first steps, and DFT finished it. No distortion of lower symmetry was looked for, except any that an order of spins or orbitals brings, so the crystal may be unstable against one.", "The values with spin–orbit coupling rest on a further run, with no atom moved. All the others leave it out. In our tests on four compounds of Pb, formation energies lay 0.12 eV per atom below measured enthalpies on average without the coupling, and 0.03 below with it.", "The hull is built from a list of measured and predicted phases of these elements, in the same method. Most of those were relaxed by a learned potential and then loosely by DFT, which in a few left the potential's cell as it was.", "Without spin–orbit coupling, which lowers free atoms of Tl, Pb, Bi and Po, the cohesive energy is too high.", "A label such as Cl1 counts that element's sites, in the structure's order.", "Our list of phases has no other structure of this formula, so none was compared.", "Without spin–orbit coupling, the gap in r²SCAN+rVV10 of a halide of Tl or Pb is typically about 10% too narrow.", "With spin–orbit coupling a gap in r²SCAN+rVV10 is usually too narrow, so it needn't be nearer the real one than the gap without."], "structure": {"cell": {"a": 6.376, "b": 8.621, "c": 6.487, "beta": 90.48}, "sites": [["Sr", "2i", 0, 0.258, 0], ["Pb", "1g", 0.5, 0, 0.5], ["Cd", "1h", 0.5, 0.5, 0.5], ["Cl", "2m", 0.2478, 0, 0.136], ["Cl", "2n", 0.2619, 0.5, 0.1647], ["Cl", "4o", 0.2656, 0.2698, 0.6409]], "relaxed_in": "r²SCAN+rVV10", "before_relaxation": {"source": "a calculated one from the Alexandria database", "space_group": "P2/m", "cell": {"a": 6.497, "b": 8.753, "c": 6.688, "beta": 90.27}, "sites": [["Sr", "2i", 0, 0.2582, 0], ["Pb", "1g", 0.5, 0, 0.5], ["Cd", "1h", 0.5, 0.5, 0.5], ["Cl", "2m", 0.2279, 0, 0.1575], ["Cl", "2n", 0.242, 0.5, 0.181], ["Cl", "4o", 0.2817, 0.2688, 0.6579]]}}, "values": {"formation_energy_eV_per_atom": -2.117, "energy_above_hull_meV_per_atom": 72, "cohesive_energy_eV_per_atom": 3.69, "band_gap_eV": 4.24, "gap_is_direct": false, "least_direct_gap_eV": 4.42, "density_g_per_cm3": 3.62, "volume_Å3_per_atom": 29.72, "magnetic_order": "none", "formation_energy_with_spin_orbit_eV_per_atom": -2.09, "band_gap_with_spin_orbit_eV": 3.7, "least_direct_gap_with_spin_orbit_eV": 3.88, "dimensions_of_bonding": 3, "is_polar": false, "nearest_neighbours_Å": {"Cd–Cl": 2.64, "Pb–Cl": 2.85, "Sr–Cl": 2.86}, "neighbours": {"Sr": "6 Cl (2 at 2.86, 2 at 2.87 and 2 at 2.89 Å) [SrCl₆ octahedron, angles 78 to 98°]", "Pb": "6 Cl (2 at 2.85 and 4 at 2.92 Å) [PbCl₆ octahedron, angles 74 to 106°]", "Cd": "6 Cl (2 at 2.64 and 4 at 2.65 Å) [CdCl₆ octahedron, angles 83 to 97°]", "Cl1": "1 Pb at 2.85 Å and 2 Sr at 2.86 Å", "Cl2": "1 Cd at 2.64 Å and 2 Sr at 2.87 Å", "Cl3": "1 Cd at 2.65 Å, 1 Sr at 2.89 Å and 1 Pb at 2.92 Å"}, "lowest_mixture_of_other_formulas": [{"formula": "SrCl2", "space_group": "Pnma", "share_of_atoms": 0.5, "formation_energy_eV_per_atom": -2.932, "structure_is_by_analogy": true}, {"formula": "CdCl2", "space_group": "R-3m", "share_of_atoms": 0.25, "formation_energy_eV_per_atom": -1.429, "structure_is_from": "the Materials Project"}, {"formula": "PbCl2", "space_group": "Pnma", "share_of_atoms": 0.25, "formation_energy_eV_per_atom": -1.464, "structure_is_from": "the Materials Project"}], "energy_above_that_mixture_meV_per_atom": 72}, "notes_on_the_results": {"notes": ["Through its 6 Cl, Sr shares edges with 2 Sr, and corners with 4 Pb and 4 Cd. Through its 6 Cl, Pb shares edges with 2 Cd, and corners with 8 Sr. Through its 6 Cl, Cd shares edges with 2 Pb, and corners with 8 Sr.", "The formation energy is relative to fcc Sr (ferromagnetic in r²SCAN+rVV10, unlike the real metal; the moments lower that metal by about 8 meV per Sr atom), fcc Pb, hcp Cd and Cl₂ molecules.", "The SrCl₂ in the mixture lies 9 meV per atom below a measured form, which is in space group Fm-3m (COD 1541509).", "No moments survive from a start with parallel spins.", "The band gap is indirect, from the zone-boundary point k = (0.5, 0.5, 0) to the zone-boundary point k = (0.5, 0, 0). The least direct gap lies at the zone-boundary point k = (0.5, 0, 0). Here k is in the reciprocal axes of the conventional cell."], "on_the_method": {"known_error": "On compounds with a large volume per atom in our tests, it missed measured formation enthalpies by 0.06 eV per atom and volumes by 1.7% on average. Its competing phases and elements may have used any of our builds. Put on one zero, their energies agreed within 0.13 meV per atom in nine of ten, but about one magnetic run in fifty ended in another state."}}, "run_times": {"relaxation_and_ground_state": ["The learned potential PET-MAD, first guess at the structure, which DFT may not use (12 atoms): 24 s on 4 vCPUs (AMD EPYC).", "r²SCAN+rVV10 single point, 2 runs (12 atoms): 19 s (36 k-points, spin-polarised) and 19 s (3×3×3 k-mesh) on 4 vCPUs (Intel Xeon).", "r²SCAN+rVV10 single point (12 atoms, 96 k-points): 9 s on 16 vCPUs (Intel Xeon).", "r²SCAN+rVV10 relaxation (12 atoms, 36 k-points, 5 steps): 12 s on 16 vCPUs (Intel Xeon).", "r²SCAN+rVV10 single point with band energies, 2 runs (12 atoms, 36 k-points): 9 s (bands at 31 k-points) and 13 s (bands at 89 k-points) on 16 vCPUs (Intel Xeon).", "r²SCAN+rVV10 single point with band energies (12 atoms, 36 k-points, bands at 10 k-points): 21 s on 4 vCPUs (Intel Xeon).", "r²SCAN+rVV10+SOC single point with band energies, 2 runs (12 atoms, 3×3×3 k-mesh): 16 s (bands at 14 k-points) and 20 s (with a search for the band edges over many further k-points) on 16 vCPUs (Intel Xeon).", "Together these used 27 vCPU-minutes."]}}